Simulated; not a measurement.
{"material": "amorphous Si₆₁Y₃₉ oxynitride with 27% N", "nominal_atomic_percent": {"N": 16.58, "O": 44.82, "Si": 23.55, "Y": 15.06}, "how_its_cells_were_made": "The learned potential PET-MAD-S 1.6 cooled 6 melts of about 101 atoms (starting temperature 3900 to 4400 K) at 85 to 97 K/ps, with its pressure corrected to DFT's, to 45% of their starting temperature, and then to 300 K in a few ps. VASP, in r²SCAN+rVV10 without spin, then relaxed each glass's atoms and volume at 0 K. Springs kept the hot anions from pairing. So fast a quench leaves more disorder than a real glass has, and the composition may really crystallise or unmix.", "cell": "Number 2 of 6. One cell's values scatter about the glass's.", "atoms_in_the_cell": {"N": 17, "O": 45, "Si": 24, "Y": 15}, "structure": {"method": "A learned potential's quench, last relaxed in r²SCAN+rVV10 by our DFT code.", "cubic_cell_side_angstrom": 10.925, "positions_angstrom": {"N": [[0.36, 4.6, 10.01], [8.47, 6.95, 6.31], [4.33, 5.5, 8.04], [0.19, 8.4, 2.92], [3.04, 7.9, 6.9], [6.93, 9.06, 4.22], [8.8, 3.06, 10.28], [3.58, 1.35, 8.76], [2.89, 7.13, 9.53], [6.8, 4.49, 9.23], [8.89, 5.91, 10.82], [3.34, 0.83, 6.06], [1.5, 5.62, 7.3], [9.56, 9.17, 7.98], [0.79, 10.67, 6.92], [0.95, 3.87, 5.27], [5.15, 2.94, 6.67]], "O": [[1.01, 1.09, 4.58], [5.95, 5.7, 6.09], [1.31, 2.92, 2.84], [4.22, 8.56, 3.3], [0.46, 2.06, 9.58], [9.81, 3.68, 7.92], [1.53, 5.97, 2.18], [10.3, 6.0, 3.88], [1.55, 9.49, 9.49], [0.27, 8.18, 6.02], [5.76, 10.45, 2.28], [2.35, 0.46, 2.2], [8.91, 2.09, 1.86], [6.81, 0.08, 6.24], [7.43, 7.97, 8.66], [8.8, 8.67, 1.79], [9.86, 2.42, 4.04], [9.23, 9.84, 5.4], [7.85, 0.75, 4.04], [2.52, 3.16, 7.45], [0.32, 7.34, 10.54], [1.87, 6.97, 4.43], [4.32, 4.52, 10.58], [4.39, 5.19, 2.34], [2.57, 8.35, 0.8], [6.05, 7.81, 1.78], [8.2, 4.3, 5.74], [9.87, 6.5, 8.46], [2.15, 9.61, 4.96], [8.97, 1.03, 8.04], [8.9, 0.36, 10.64], [6.45, 3.09, 3.48], [4.67, 0.33, 0.01], [5.6, 6.74, 10.12], [6.78, 1.47, 0.79], [5.02, 9.95, 8.6], [3.49, 4.75, 5.63], [7.15, 4.35, 1.11], [6.33, 1.29, 8.99], [3.0, 2.71, 0.89], [7.53, 6.08, 3.97], [3.82, 2.46, 3.28], [6.79, 9.81, 10.73], [10.01, 10.8, 2.82], [0.1, 9.91, 0.58]], "Si": [[2.04, 4.33, 6.42], [7.49, 5.77, 5.58], [3.73, 2.02, 7.2], [2.74, 6.52, 7.99], [7.65, 10.33, 5.04], [8.37, 1.72, 0.33], [10.39, 6.04, 10.04], [4.83, 4.63, 6.62], [1.9, 8.08, 5.65], [0.55, 2.6, 4.28], [8.83, 7.64, 7.84], [10.44, 9.58, 6.6], [4.93, 0.58, 9.34], [6.07, 10.88, 0.75], [2.59, 1.99, 2.27], [1.81, 0.2, 5.63], [7.9, 4.55, 10.57], [0.63, 6.81, 3.21], [5.76, 8.89, 2.99], [9.18, 1.16, 3.18], [1.75, 8.11, 10.34], [10.34, 3.32, 9.44], [10.24, 9.43, 1.86], [5.31, 5.19, 9.5]], "Y": [[8.92, 7.86, 4.02], [7.73, 2.77, 7.83], [2.84, 10.06, 7.96], [7.55, 7.78, 0.23], [4.12, 6.78, 0.93], [2.32, 9.39, 2.65], [10.26, 5.3, 6.5], [10.7, 10.89, 9.46], [5.48, 1.65, 4.7], [7.61, 10.46, 8.53], [2.73, 4.77, 3.49], [2.33, 3.37, 9.87], [5.29, 7.78, 8.15], [5.21, 3.37, 1.55], [8.22, 4.18, 3.13]]}}, "density": {"method": "The volume that VASP's r²SCAN+rVV10 gave after the learned potential's quench.", "known_error": "It was 4% from the measured density (root mean square) in 45 oxide glasses and dense films.", "g_per_cm3": 3.78}, "thermal_conductivity": {"method": "Calculated by the harmonic theory of Allen and Feldman, in r²SCAN+rVV10 without spin, by our plane-wave PAW DFT code. That relaxed the cell's atoms again at its volume, to 0.003 eV/Å, and found its force constants by perturbation theory, at 500 eV and Γ. They were interpolated to 4×4×4 wavevectors, with the long-ranged forces of the Born charges. A mode's diffusivity sums its couplings to the others by the heat flux, and we gave that sum's delta function a Gaussian's standard deviation of 1.4 meV, which is four spacings of the lower half of the modes. The modes have Bose–Einstein statistics, and the structure is frozen at every temperature. Anharmonicity, the long free paths of sound waves, any electrons' heat and a film's interfaces are left out.", "known_error": "It usually reads low, and it failed its check on films. For about 55 bulk oxide glasses at room temperature, it gave a median 0.8 of the measured value, and 0.65 to 1.1 for eight in ten. About a quarter of those were measured as diffusivities, which we multiplied by our own heat capacities. For 19 oxide and nitride films the median was 0.8 too, but that range was 0.5 to 1.6, and it predicted the changes between one laboratory's films no better than assuming none. In–Zn and In–Ga–Zn oxides read 0.45 to 0.75, and no oxide of Hf or Zr could be checked. Other temperatures are nearly unchecked, and the cold values can be much lower still, as Si₃N₄'s was at 100 K.", "at_300_k_w_per_m_k": 0.803, "along_x_y_and_z_at_300_k_w_per_m_k": [0.855, 0.792, 0.761], "by_temperature_w_per_m_k": {"100 K": 0.406, "150 K": 0.56, "200 K": 0.668, "250 K": 0.745, "300 K": 0.803, "400 K": 0.879, "500 K": 0.925, "600 K": 0.955}}, "dielectric_response": {"method": "Perturbation theory in r²SCAN+rVV10 by our DFT code, on a shifted 2×2×2 mesh, with the ions' part from the harmonic modes at Γ. One soft mode can dominate that part in a cell.", "known_error": "These weren't themselves checked against measurements. In 356 oxide cells both constants were a median 2% above those of a method in VASP, whose static constant erred by about 25% against measured oxides. That one was 1.6 to 1.8 times too high for five of nine films with much La or Zr, and only 0.4 to 0.6 of the four highest measured constants, those of Nb₂O₅, SrTa₂O₆, LaLuO₃ and a bismuth borate.", "electronic_dielectric_constant": 3.41, "static_dielectric_constant": 11.7, "mean_born_charges_e": {"N": -2.36, "O": -2.04, "Si": 3.2, "Y": 3.69}}, "run_times": ["r²SCAN+rVV10 relaxation, perturbation theory with a field and Allen–Feldman sums in our DFT code (101 atoms): 451 s on 16 vCPUs (AMD EPYC)."]}